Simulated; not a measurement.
{"formula": "KNaPuF6", "space_group": "P-31c", "property": "refractive index and optical absorption", "method": {"name": "r²SCAN by independent particles, moved to HSE06's gap, without excitons, local fields, phonons or spin–orbit coupling", "program": "dft", "known_error": "We have no test on magnets, and in our tests on 54 other crystals with direct gaps over 1.2 eV, it missed the refractive index measured below the gap by 3% on average."}, "notes": ["Spin–orbit coupling, which is left out, splits a partly filled f shell, and may change the gap and this spectrum markedly.", "The onsets share the error of HSE06's gap. We have no test on such magnets, and in our tests on four magnetic dioxides of actinides HSE06 missed the measured gap by 0.3 eV on average.", "The remaining notes are on the crystal's structure and ground state.", "A partly filled 5f shell has several states in r²SCAN, and a calculation can end in one that is up to 0.1 eV per atom above the lowest, with another gap and another ranking of the magnetic orders.", "r²SCAN puts the filled 5f levels of plutonium too high and the empty ones too low, so the real gap may be much wider than r²SCAN's, as it was by 1.5 to 2 eV in our tests of three dioxides.", "With spin–orbit coupling a gap in r²SCAN is usually too narrow, so it needn't be nearer the real one than the gap without.", "r²SCAN can choose the wrong magnetic order, or give one to a crystal that really has none."], "caution": "Some of these results are doubtful; see the notes after them.", "values": {"refractive_index_at_long_wavelengths": 1.41, "electronic_permittivity": 2.0, "refractive_index_at_589_nm": 1.42, "refractive_index_at_589_nm_by_polarisation": {"across c": 1.43, "along c": 1.4}, "birefringence_at_long_wavelengths": 0.038, "birefringence_at_589_nm": 0.04, "abbe_number": 75, "onset_of_direct_absorption_at_1_per_μm_eV": 6.91, "onset_above_band_gap_eV": 2.94, "onset_of_direct_absorption_at_10_per_μm_eV": 7.46, "direct_absorption_at_589_nm_per_μm": 0, "efficiency_of_an_ideal_solar_cell_0.5_μm_thick_by_direct_absorption_percent": 0.0}, "structure": {"cell": {"a": 6.022, "c": 10.628}, "sites": [["K", "2b", 0, 0, 0], ["Na", "2c", "1/3", "2/3", 0.25], ["Pu", "2d", "2/3", "1/3", 0.25], ["F", "12i", 0.0176, 0.3728, 0.6431]], "relaxed_in": "r²SCAN", "starting_structure": "a calculated one from the Alexandria database"}, "ground_state": {"method": "r²SCAN", "program": "dft", "energy_above_hull_meV_per_atom": 95, "magnetic_order": "ferromagnetic", "kind_of_order_is_decided_in_this_method": false}, "notes_on_the_results": {"notes": ["Every transition is moved up by 2.47 eV, which makes the least direct gap 3.98 eV, as in HSE06. That is also its band gap, to within 0.02 eV.", "The transition across r²SCAN's least direct gap, at Γ, is forbidden or nearly so: its Kane energy 2|p|²/m is under 0.01 eV. No transition at that point up to 3.0 eV higher has a mean Kane energy of 1 eV.", "Direct absorption that is under 1 per μm, but can still matter in a thick piece, begins at the least direct gap of 3.98 eV.", "Some polarisation reaches 1 per μm at 6.89 eV, and at 7.36 eV all of them do, a spread of 0.46 eV. By axis, it is first reached at 6.92 eV across c and 6.91 eV along c. In between, the strongest absorption falls back to 0.14 per μm, at 7.30 eV.", "Up to 11 eV, the mean ε₂, smoothed by 0.1 eV, has peaks of 0.39 at 7.7 eV, 1.3 at 8.7 eV, 2.0 at 9.4 eV and 1.2 at 10.1 eV.", "The shift exceeds the gap that it corrects, so the strength of the absorption near the edge is uncertain. Where that absorption is strong, the index is uncertain too, even at long wavelengths. In a magnet one shift for all transitions is crude, and those within an ion's own shell, which colour many such crystals, are missing. Its magnetic order, with its orbitals, has less symmetry than the given structure, and so adds to any difference between polarisations. Domains, or warmth, would average that part out. With Pu, spin–orbit coupling could lower the edge by anything from almost nothing to about 1.2 eV, and no value from this spectrum is corrected for that. If p, d or f levels of Pu form a band edge, spin–orbit coupling mixes them, which can brighten a weak or forbidden transition, though not one that parity forbids, and can shrink the spread between polarisations. r²SCAN misplaces the f levels of Pu, so the transitions from or to them are unreliable.", "The remaining notes are on the crystal's structure and ground state.", "The crystal lies 95 meV per atom above another structure of this formula, one built by analogy with a form of KNaThF₆, in space group P-3.", "The ground state's moments on plutonium are the spins alone, without the orbital moments that spin–orbit coupling brings. The real moments on plutonium, and their order, may be quite different, or they may vanish.", "The magnetic order is undecided, since the lowest states are too close to rank with confidence.", "A distortion to a lower symmetry strains the crystal by up to 1.5% and shifts atoms by up to 0.05 Å, which is averaged out in the structure that is given."]}, "run_times": {"this_property": ["HSE06 single point with band energies, 2 runs (18 atoms, 24 k-points, bands at 4 k-points, spin-polarised): 9.7 to 14 min each on 16 vCPUs (Intel Xeon).", "PBEsol+U single point, 2 runs (18 atoms, 12 k-points, spin-polarised): 22 to 23 s each on 4 vCPUs (Intel Xeon).", "PBEsol+U search for the lowest filling of the orbitals (18 atoms, 12 k-points, spin-polarised, light settings): 1.9 min on 4 vCPUs (Intel Xeon).", "r²SCAN single point with independent-particle optics, 2 runs (18 atoms, 120 k-points, spin-polarised): 1.7 min (1 k-point for the optics, 53 empty bands) and 15 min (90 empty bands, k·p interpolation between the k-points) on 16 vCPUs (Intel Xeon).", "Together these used 11 vCPU-hours."]}}